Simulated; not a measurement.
{"formula": "C24H22CoN8O4S2", "space_group": "P-1", "property": "effective masses", "method": {"name": "r²SCAN+rVV10 without spin–orbit coupling or phonons, as the bare bands' conductivity masses, averaged over each edge's carriers at 300 K", "program": "The DFT code and BoltzTraP2 26.3.1"}, "notes": ["A carrier's mass is the harmonic mean over directions.", "The distance to the next band is the least at one k-point, among the states within 0.1 eV of the edge.", "A density-of-states mass is that of one band with both spins which would hold as many carriers.", "The moments are held in their order, which a real crystal may have lost at 300 K. Another order, even of nearly the same energy, can halve or double a heavy mass.", "Values are capped at 50 mₑ. A heavier mass is only rough, and the interpolation's noise can make it far too light.", "Coordinates of k are in the reciprocal axes of the conventional cell.", "The remaining notes are on the crystal's structure and ground state.", "Without a U, the gap in r²SCAN+rVV10 of a compound with moments on an open d shell can be several times too narrow.", "r²SCAN+rVV10 can choose the wrong magnetic order, or give one to a crystal that really has none."], "caution": "Some of these results are doubtful; see the notes after them.", "values": {"electron_mass_mₑ": 6.8, "electron_masses_by_direction_mₑ": {"at 12° from [111]": 5.0, "at 27° from the normal to the bc plane": 5.7, "at 13° from [1−11]": 16}, "electron_density_of_states_mass_mₑ": 4.1, "effective_density_of_conduction_states_at_300_K_per_cm3": 2.1e+20, "conduction_bottom_at": "zone-boundary point k = (0.5, 0, 0)", "distance_to_the_next_conduction_band_of_its_spin_eV": 0.02, "distance_to_the_conduction_bottom_of_the_other_spin_eV": 0.04, "hole_mass_mₑ": 49, "hole_masses_by_direction_mₑ": {"along a": 18, "at 11° from [1−1−1]": "over 50", "at 19° from [01−1]": "over 50"}, "hole_density_of_states_mass_mₑ": 8.9, "effective_density_of_valence_states_at_300_K_per_cm3": 6.7e+20, "valence_top_at": "zone-boundary point k = (0, 0, 0.5)", "distance_to_the_next_valence_band_of_its_spin_eV": 0.05, "distance_to_the_valence_top_of_the_other_spin_eV": 0.34}, "structure": {"cell": {"a": 6.893, "b": 9.25, "c": 10.581, "alpha": 80.89, "beta": 76.13, "gamma": 71.66}, "sites": [["Co", "1a", 0, 0, 0], ["C", "2i", 0.0553, 0.9151, 0.7227], ["C", "2i", 0.1054, 0.7073, 0.8739], ["C", "2i", 0.1033, 0.824, 0.6212], ["C", "2i", 0.1588, 0.6067, 0.7794], ["C", "2i", 0.1577, 0.6651, 0.6493], ["C", "2i", 0.1684, 0.5945, 0.4326], ["C", "2i", 0.2592, 0.4695, 0.3428], ["C", "2i", 0.2622, 0.5132, 0.21], ["C", "2i", 0.2969, 0.1704, 0.7987], ["C", "2i", 0.3354, 0.3151, 0.3823], ["C", "2i", 0.3453, 0.4012, 0.1235], ["C", "2i", 0.4127, 0.2112, 0.288], ["O", "2i", 0.0575, 0.7185, 0.3967], ["O", "2i", 0.2835, 0.8635, 0.0442], ["N", "2i", 0.0555, 0.8594, 0.8475], ["N", "2i", 0.1559, 0.136, 0.8692], ["N", "2i", 0.2168, 0.5621, 0.5544], ["N", "2i", 0.4197, 0.2526, 0.1608], ["H", "2i", 0.0174, 0.0384, 0.7035], ["H", "2i", 0.1007, 0.6665, 0.9761], ["H", "2i", 0.1018, 0.8751, 0.5225], ["H", "2i", 0.2002, 0.4844, 0.8056], ["H", "2i", 0.2021, 0.6326, 0.1768], ["H", "2i", 0.2944, 0.4528, 0.5827], ["H", "2i", 0.3343, 0.8581, 0.1236], ["H", "2i", 0.3346, 0.2721, 0.4838], ["H", "2i", 0.3554, 0.4303, 0.019], ["H", "2i", 0.4053, 0.8392, 0.97], ["H", "2i", 0.4711, 0.0898, 0.3157], ["S", "2i", 0.4975, 0.2148, 0.7023]], "relaxed_in": "r²SCAN+rVV10", "starting_structure": "a measured one from the Crystallography Open Database"}, "ground_state": {"method": "r²SCAN+rVV10", "program": "dft", "energy_above_hull_meV_per_atom": 212, "magnetic_order": "ferromagnetic", "kind_of_order_is_decided_in_this_method": false}, "notes_on_the_results": {"notes": ["Holes, whose edge lies at the zone-boundary point k = (0, 0, 0.5): 18.3 mₑ along a, 190 at 11° from [1−1−1] and 1100 at 19° from [01−1], with a harmonic mean of 49.1. Their density-of-states mass, that of one band with both spins which would hold as many carriers as all their valleys do, is 8.95 mₑ. At the edge's own wavevector, the next band of its spin lies 0.18 eV lower. Among the states within 0.1 eV of the edge, that vertical distance falls to about 0.05 eV. The other spin's edge lies about 0.34 eV lower.", "HSE06 puts the conduction bottom at zone-boundary point k = (0.5, 0, 0.5), so the electrons' masses may differ from these.", "The gap of these bands, 1.43 eV, is well under HSE06's, 3.03, but HSE06 can overstate the gaps of such compounds, so either may be the nearer.", "The remaining notes are on the crystal's structure and ground state.", "The magnetic order is undecided, since the lowest states are too close to rank with confidence.", "The gap depends on the order: in r²SCAN+rVV10 and on the same k-points, another state, with opposed spins and no net moment, has a gap that is 0.06 eV wider.", "With one of its ions in another spin state, the crystal lies lower than in the state to which the values belong."], "on_the_method": {"known_error": "We have no test on magnets or on crystals of molecules or on bands as narrow as its electrons' and holes', whose masses depend strongly on the functional, and whose real carriers often hop as small polarons."}}, "run_times": {"this_property": ["r²SCAN+rVV10 single point with band energies, 5 runs (61 atoms, 72 k-points, spin-polarised): from 75 s (bands at 50 k-points) to 4.5 min (bands at 320 k-points) on 16 vCPUs, summing to 12 min.", "BoltzTraP2, band interpolation and Boltzmann transport (61 atoms, 8 bands, 574 irreducible k-points): 5 s on 4 vCPUs (AMD EPYC).", "Together these used 3.2 vCPU-hours."]}}